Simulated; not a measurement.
{"formula": "Y3Ga5S12", "space_group": "Ia-3d", "property": "orbital make-up of the electronic states", "method": {"name": "r²SCAN, with Löwdin's projections of the states", "program": "our DFT code", "known_error": "In our tests on 61 crystals, our DFT code and VASP agreed within 0.05 eV on a centre and 1 point on a share nine times in ten, but another choice of orbitals often changes a share by 10 to 60% of itself, and typically moves a centre by 0.1 eV, or by 0.3 for an early metal's d and 0.7 for a metal's p."}, "notes": ["Our DFT code projects the states on free atoms' orbitals, made orthogonal by Löwdin's method, and our own script averages over energy, so counts and shares are approximate.", "A shell's centre is the mean energy of the middle 80% of its filled states, over all its element's atoms, and its marks are the means around their 10% and 90% points. Its count includes its share of the bonds, so a formally empty shell has one too.", "Energies are from the valence-band top, and states are counted down to −17 eV. A shell may have gaps between its marks, so its centre is a mean and needn't be a level. Weight in a distant band can pull a mark far out, and the centre too.", "The shares of the highest filled and the lowest empty state are means over any states that are degenerate with them. Those within 0.3 eV can differ, since a flatter band nearby can outweigh that state.", "The rest of the states lies in shells that aren't named, such as most elements' outer s, or in no orbital, as between the atoms. Most metals' empty p shells aren't projected on, so their neighbours' counts and shares take in part of that weight.", "The d shell of Y is wide enough to take in part of the neighbours' states, so its weight in the filled states can be too high.", "The remaining notes are on the crystal's structure and ground state.", "The gap in r²SCAN is typically 20 to 30% too narrow, by our tests."], "structure": {"cell": {"a": 14.974}, "sites": [["Y", "24c", 0.125, 0, 0.25], ["Ga", "16a", 0, 0, 0], ["Ga", "24d", 0.375, 0, 0.25], ["S", "96h", 0.0272, 0.0587, 0.6502]], "relaxed_in": "r²SCAN", "starting_structure": "a calculated one from the Alexandria database"}, "values": {"filled_shells": {"Y 4d": {"electrons_per_atom": 1.6, "centre_eV": null, "lower_mark_eV": null, "upper_mark_eV": -0.6}, "Ga 4s": {"electrons_per_atom": 0.9, "centre_eV": -7.37, "lower_mark_eV": -13.0, "upper_mark_eV": -3.6}, "Ga 4p": {"electrons_per_atom": 1.7, "centre_eV": null, "lower_mark_eV": null, "upper_mark_eV": -1.4}, "S 3p": {"electrons_per_atom": 4.7, "centre_eV": -2.09, "lower_mark_eV": -4.9, "upper_mark_eV": -0.4}}, "shares_within_0.3_eV_of_the_valence_band_top_percent": {"S 3p": 92, "Y 4d": 4, "Ga 4p": 1, "the rest": 2}, "shares_within_0.3_eV_of_the_conduction_band_bottom_percent": {"Y 4d": 34, "Ga 4s": 31, "S 3p": 18, "Ga 4p": 5, "the rest": 11}, "shares_of_the_highest_filled_state_percent": {"S 3p": 95, "Y 4d": 1, "Ga 4p": 1, "Ga 4s": 1, "the rest": 2}, "shares_of_the_lowest_empty_state_percent": {"Y 4d": 50, "Ga 4s": 34, "S 3p": 5, "the rest": 12}}, "ground_state": {"method": "r²SCAN", "program": "our DFT code", "energy_above_hull_meV_per_atom": 44, "magnetic_order": "none"}, "notes_on_the_results": {"notes": ["Part of Y 4d lies far down, among the s bands, which pull its lower mark down to −11.6 eV, and can pull its centre too, which comes out at −3.13 eV, so neither is given as a value.", "Part of Ga 4p lies far down, among the s bands, which pull its lower mark down to −12.5 eV, and can pull its centre too, which comes out at −6.03 eV, so neither is given as a value."]}, "run_times": {"this_property": ["Our DFT code, r²SCAN single point with density of states (80 atoms, 3×3×3 k-mesh, 6×6×6 k-mesh for the density of states): 5.1 min on 16 vCPUs (Intel Xeon)."]}}